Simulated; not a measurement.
{"formula": "Tl2YInI6", "space_group": "R3", "property": "Bader charges", "method": {"name": "r²SCAN+rVV10, with Bader's analysis of the density", "program": "our DFT code", "known_error": "In our tests on over 100 crystals, our DFT code's and VASP's mean charges of an element differed by 0.01 e in the median, and by about 0.3 e at most, in perchlorates, where our DFT code's match a calculation with all the electrons."}, "notes": ["A Bader charge is not an oxidation state: in a salt it's usually smaller, and in an alloy it also counts how the atoms share the space.", "Our own script averages the atoms' charges, and gives any maximum of the density on a bond between two like atoms of a non-metal or metalloid to those atoms.", "The values leave out spin–orbit coupling.", "The remaining notes are on the crystal's structure and ground state.", "The gap of a halide in r²SCAN+rVV10 is typically 25 to 35% too narrow, by our tests.", "With spin–orbit coupling a gap in r²SCAN+rVV10 is usually too narrow, so it needn't be nearer the real one than the gap without."], "values": {"mean_charges_e": {"Tl": 0.63, "Y": 1.97, "In": 0.66, "I": -0.65}, "mean_basin_volumes_Å3": {"Tl": 35.0, "Y": 16.0, "In": 31.4, "I": 52.4}}, "structure": {"cell": {"a": 8.587, "c": 20.855}, "sites": [["Tl", "3a", 0, 0, 0], ["Tl", "3a", 0, 0, 0.4792], ["Y", "3a", 0, 0, 0.6905], ["In", "3a", 0, 0, 0.201], ["I", "9b", 0.02, 0.4011, 0.4373], ["I", "9b", 0.0585, 0.6805, 0.2691]], "relaxed_in": "r²SCAN+rVV10", "starting_structure": "a calculated one from the Alexandria database"}, "ground_state": {"method": "r²SCAN+rVV10", "program": "our DFT code", "energy_above_hull_meV_per_atom": 60, "magnetic_order": "none"}, "notes_on_the_results": {"notes": ["The basins leave out 3% of the cell, where the density is under 0.001 electrons per bohr³."]}, "run_times": {"this_property": ["Our DFT code, r²SCAN+rVV10 single point with Bader charges (10 atoms, 98 k-points): 55 s on 4 vCPUs (Intel Xeon)."]}}